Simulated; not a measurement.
{"formula": "InGeWO6", "space_group": "P4_2nm", "property": "band gap", "method": {"name": "HSE06, without phonons or spin–orbit coupling", "program": "dft", "known_error": "In our one test on a magnet of a 4d or 5d metal HSE06's gap was about 2 eV wider than the measured one, and in 44 magnetic insulators of 3d metals it missed by 0.7 eV on average."}, "notes": ["HSE06's band edges were sought on its k-mesh, at points where the ground state's bands lie at or near their edges, and where its own levels pointed to a narrower gap. So a place that symmetry doesn't fix is usually taken from those bands, and is only rough.", "Spin–orbit coupling, which is left out, may change this gap.", "An atomic sphere holds only a third to three quarters of a 4d or 5d ion's spin.", "Coordinates of k are in the reciprocal axes of the conventional cell.", "The remaining notes are on the crystal's structure and ground state.", "The gap in r²SCAN+U may be too narrow, but a U on Mo or W can also open a gap in a crystal that is really a metal.", "The magnetic orders were compared without spin–orbit coupling, which is strong on W, and can change which is lowest.", "r²SCAN+U can choose the wrong magnetic order, or give one to a crystal that really has none.", "A U can give moments to a compound with one d electron that really has none, as it does the metal SrVO₃, and VO₂, whose ions really pair."], "caution": "Some of these results are doubtful; see the notes after them.", "structure": {"cell": {"a": 4.609, "c": 9.372}, "sites": [["In", "2a", 0, 0, 0], ["Ge", "2a", 0, 0, 0.3343], ["W", "2a", 0, 0, 0.6657], ["O", "4c", 0.1799, 0.1799, 0.4962], ["O", "4c", 0.2047, 0.2047, 0.1841], ["O", "4c", 0.2117, 0.2117, 0.825]], "relaxed_in": "r²SCAN+U (U = 3 eV on W)", "starting_structure": "a calculated one from the Alexandria database"}, "values": {"band_gap_eV": 2.23, "gap_type": "indirect", "valence_top_at": "X", "conduction_bottom_at": "near k = (0.3, 0.3, 0.5)", "least_direct_gap_eV": 2.29, "least_direct_gap_at": "near k = (0.3, 0.3, 0.5)", "band_gap_with_spin_orbit_eV": null, "sizes_of_the_largest_moments_within_atomic_spheres_μB": {"W": 0.42}}, "ground_state": {"method": "r²SCAN+U", "program": "dft", "energy_above_hull_meV_per_atom": 35, "band_gap_eV": 2.38, "band_gap_with_spin_orbit_eV": 2.35, "magnetic_order": "antiferromagnetic"}, "notes_on_the_results": {"notes": ["HSE06 can hold up moments and open a false gap in a compound of a 4d or 5d metal that is really a metal, as many ruthenates and molybdates are.", "HSE06 with spin–orbit coupling isn't set up here for magnets. The change that the coupling makes in r²SCAN+U would leave a gap of 2.20 eV, but what it does to this partly filled shell there needn't hold in HSE06."]}, "run_times": {"this_property": ["HSE06 single point with band energies, 2 runs (18 atoms, 75 k-points, spin-polarised): 76 s (bands at 9 k-points) and 96 s (bands at 12 k-points) on 16 vCPUs (AMD EPYC).", "PBEsol+U single point, 2 runs (18 atoms, 16 k-points, spin-polarised): 9 to 10 s each on 4 vCPUs (AMD EPYC).", "PBEsol+U search for the lowest filling of the orbitals (18 atoms, 16 k-points, spin-polarised, light settings): 47 s on 4 vCPUs (AMD EPYC).", "Together these used 50 vCPU-minutes."]}}